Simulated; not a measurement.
{"formula": "AgSc(CO3)2", "space_group": "C2/c", "property": "lattice thermal conductivity", "of": {"temperature_K": 300}, "method": {"name": "the phonons' Boltzmann equation with three-phonon, four-phonon and isotope scattering, and wave-like tunnelling between branches, on forces from r²SCAN", "program": "The DFT code, phono3py 4.13 and FourPhonon 1.3, with our own scripts for the force constants", "known_error": "In our tests near 300 K, some in PBEsol, crystals that were too anharmonic for this method or had imaginary modes came out at 0.3 to 4 times the measured value."}, "notes": ["The crystal is taken as perfectly ordered, and any mixing of its elements on one kind of site, as in a solid solution, would usually lower the conductivity, and greatly if their masses differ widely.", "An element's sites are numbered in the order in which the structure lists them.", "Wavevectors q are in the reciprocal axes of the conventional cell.", "The remaining notes are on the crystal's structure and ground state.", "r²SCAN puts Cu's and Ag's filled d levels too high, so such a compound's gap is typically 0.8 to 1.5 eV too narrow, and can close."], "caution": "Some of these results are doubtful; see the notes after them.", "structure": {"cell": {"a": 9.02, "b": 8.055, "c": 6.825, "beta": 117.05}, "sites": [["Ag", "4e", 0, 0.0725, 0.25], ["Sc", "4e", 0, 0.5793, 0.25], ["C", "8f", 0.2346, 0.357, 0.2672], ["O", "8f", 0.0846, 0.3755, 0.1069], ["O", "8f", 0.1589, 0.2325, 0.7514], ["O", "8f", 0.2388, 0.0584, 0.5602]], "relaxed_in": "r²SCAN", "starting_structure": "a calculated one from the Alexandria database"}, "values": {"conductivity_W_per_m_K": null}, "ground_state": {"method": "r²SCAN", "program": "dft", "energy_above_hull_meV_per_atom": 34, "magnetic_order": "none"}, "notes_on_the_results": {"notes": ["The conductivity isn't settled, since the calculation gives its phonons a mean width of 9.1% of their frequencies, which is too wide for the method, whose limit is 8%. That width may be the method's error, since the crystal has stiff bonds, with phonons up to 1651 cm⁻¹, and where such bonds swing, as in a molecular ion, this method can overstate four-phonon scattering. Without four-phonon scattering, whose calculated rates are unsure once they are so high, the mean width would be 4.6%. The fitted force constants give no imaginary phonon.", "The solution itself came to 1.32 W/(m K), as a mean over directions. That and the figures below may be far off, and count as no values. In our tests, crystals that were too anharmonic mostly came out at 0.4 to 0.9 times their measured conductivities, but CuI at 4 times. The force constants were fitted to the forces in 70 randomly displaced supercells, with Born charges found by perturbation theory with r²SCAN.", "By direction, the solution came to 1.51 W/(m K) along a, 1.01 along b and 1.36 along c, and its principal values are 1.01, 1.35 and 1.61. The lowest lies along b.", "The heat capacity is 2.40 MJ/(m³ K). In displacements as large as classical thermal motion's, the cubic forces are 13% of the harmonic ones. The strongest bonds set that figure, which says little of a loosely held atom. Over all the modes, most of which carry little heat, the phonons' widths are on average 9.1% of their frequencies, and would be 4.6% without four-phonon scattering. Four-phonon collisions make 39% of the scattering of those that carry the heat.", "Half of the heat is carried by phonons below 97 cm⁻¹, and nine tenths below 339, in a spectrum that reaches 1651 and whose widest gap runs from 808 to 1114. Half is carried by free paths of over 1.1 nm, in modes that hold 6.1% of the heat capacity. Half is carried by phonons that are faster than 2.2 km/s, and half by those that live longer than 0.51 ps. These medians follow whichever modes still carry the heat, so more scattering can raise them.", "By frequency, in steps of 50 cm⁻¹ from zero, the shares of the heat are 28, 22, 10, 8, 8, 8, 6 and 5%, with 4% above 400. By branch, counted from the lowest at each wavevector, the first 6 carry 10, 18, 3, 7, 6 and 3%, and the other 54 together 54%.", "These are the 8 modes with the largest shares of the heat on this mesh of 350 wavevectors, each with its number of equivalent wavevectors, its frequency, speed and lifetime, and their joint share: branch 2 at q = (0, 0, 1/7), ×2, 24 cm⁻¹, 3.2 km/s, 17 ps, 4.5%; branch 4 at q = (0, 0, 1/7), ×2, 52 cm⁻¹, 5.4 km/s, 3.3 ps, 2.6%; branch 2 at q = (1/5, 1/5, −1/7), ×4, 27 cm⁻¹, 2.8 km/s, 4.0 ps, 1.6%; branch 2 at q = (0, 1/5, 1/7), ×4, 38 cm⁻¹, 3.5 km/s, 2.6 ps, 1.6%; branch 2 at q = (1/5, 0, −1/7), ×2, 29 cm⁻¹, 3.2 km/s, 5.4 ps, 1.6%; branch 2 at q = (1/5, 0, 0), ×2, 31 cm⁻¹, 3.2 km/s, 4.9 ps, 1.4%; branch 4 at q = (0, 1/5, 1/7), ×4, 54 cm⁻¹, 3.4 km/s, 2.1 ps, 1.2%; branch 4 at q = (1/5, 0, 0), ×2, 55 cm⁻¹, 4.5 km/s, 1.8 ps, 1.1%. The modes nearest Γ also stand for the longer waves that the mesh misses, so their shares, and those of the lowest frequencies, depend on the mesh. The four-phonon rates are sampled at random, so the lifetime and share of a mode that is scattered mostly that way can be far off.", "It would be 45% higher without four-phonon scattering, the same with one isotope of each element, and the same by relaxation times, which treat every collision as resisting the flow. Tunnelling between modes gives 50% of it, or 0.66 W/(m K), which is left out of the shares of the heat above. Our own correction for the longest sound waves, which phono3py's mesh samples poorly, gives 4% of the conductivity. In grains of 100 nm, whose walls scatter every phonon, it is 1.29 W/(m K), or 98% as much. That includes 0.66 W/(m K) of tunnelling, which was calculated again with the walls' scattering added to the modes' widths. Of the heat in those grains, tunnelling aside, half is carried below 109 cm⁻¹ and nine tenths below 345, and the lowest three branches carry 28%. With tunnelling, the conductivity within such a grain is 1.47 W/(m K) along a, 1.00 along b and 1.30 along c. Tunnelling isn't calculated again for the mean values without four-phonon scattering and with one isotope of each element, but is held at 0.66 W/(m K).", "By the fitted force constants, the lowest optical mode at Γ is 47 cm⁻¹, with 81% of its kinetic energy on Ag and 17% on O (10% on O2); and the lowest mode of the waves that double the cell, at q = (1/2, 1/2, 0), is 41 cm⁻¹, with 45% of its kinetic energy on Ag, 31% on O (17% on O1) and 18% on Sc. A mode can be low because its atoms are heavy, so these shares needn't show which atom is held most loosely.", "At 300 K its phonons are strongly damped. Heat then also shifts their frequencies, which is left out, and can change the value by a third or more. The widths and the four-phonon share may be too high, and the conductivity too low, since the crystal has stiff bonds, with phonons up to 1651 cm⁻¹, and where such bonds swing, as in a molecular ion, this method can overstate four-phonon scattering.", "A separate calculation of its harmonic spectrum, by frozen waves, found no imaginary mode at its own wavevectors.", "The remaining notes are on the crystal's structure and ground state.", "The crystal lies 34 meV per atom above another structure of this formula, one from our own calculations in space group R-3."]}, "run_times": {"this_property": ["Drawing of randomly displaced supercells: 2 s on 4 vCPUs (AMD EPYC).", "r²SCAN single point, 62 runs: from 6 s (60 atoms, 2×2×2 k-mesh) to 21 s (100 atoms, 9 k-points) on 16 vCPUs, summing to 11 min.", "r²SCAN single point, 12 runs: from 13 s (60 atoms, 4 k-points) to 22 s (100 atoms, 2 k-points) on 4 vCPUs (AMD EPYC), summing to 3.2 min.", "r²SCAN DFPT permittivity and Born charges with their ground state (20 atoms, 45 k-points, further k-points of its own for the field's response): 12 s on 16 vCPUs (AMD EPYC).", "phono3py and FourPhonon, phonon Boltzmann transport with three-phonon scattering and randomly sampled four-phonon processes, after a fit of force constants to given forces (20 atoms, 350 three-phonon q-points): 7.8 min on 16 vCPUs (AMD EPYC).", "Together these used 5.4 vCPU-hours."]}}